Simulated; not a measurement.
{"formula": "K4GeO4", "space_group": "P-1", "property": "large polarons", "method": {"name": "r²SCAN, by Fröhlich's model and Feynman's solution of it, from the band masses, the Born charges and the vibrations at Γ", "program": "dft", "known_error": "In our tests on six simple semiconductors and halides, the electrons' coupling lay within 20% of the value that follows from measurements in five (listed by Devreese, arXiv:cond-mat/0004497) and was half of it in CuCl (whose measured phonon we took from memory), and holes, edges of d or f bands and compounds of Pb, Bi or Po weren't tested."}, "notes": ["Masses are in electron masses, at the polar phonons' energy from each band edge, and α is the Fröhlich coupling. The model leaves out short-range forces, which can trap a carrier whatever its α.", "Here k is in the reciprocal vectors of the cell that is given.", "The remaining notes are on the crystal's structure and ground state.", "The gap in r²SCAN is typically 20 to 30% too narrow, by our tests."], "caution": "Some of these results are doubtful; see the notes after them.", "values": {"electron_frohlich_coupling": 3.29, "electron_polaron_binding_meV": 138, "electron_polaron_mass_m_e": 0.93, "hole_frohlich_coupling": null, "hole_polaron_binding_meV": null, "hole_polaron_mass_m_e": null, "mean_longitudinal_polar_phonon_meV": 40}, "structure": {"cell": {"a": 6.319, "b": 6.419, "c": 9.308, "alpha": 72.42, "beta": 80.19, "gamma": 66.5}, "sites": [["K", "2i", 0.2175, 0.4641, 0.1254], ["K", "2i", 0.2466, 0.2701, 0.5367], ["K", "2i", 0.2504, 0.9177, 0.3474], ["K", "2i", 0.2803, 0.0023, 0.9428], ["Ge", "2i", 0.2626, 0.6579, 0.7487], ["O", "2i", 0.0435, 0.7926, 0.8767], ["O", "2i", 0.1105, 0.6693, 0.6015], ["O", "2i", 0.4337, 0.3634, 0.8398], ["O", "2i", 0.4415, 0.8268, 0.6849]], "relaxed_in": "r²SCAN", "starting_structure": "a measured one from the Crystallography Open Database"}, "ground_state": {"method": "r²SCAN", "program": "dft", "energy_above_hull_meV_per_atom": 0, "magnetic_order": "none"}, "notes_on_the_results": {"notes": ["ε∞ is 2.59 and ε₀ is 7.46, and 1/ε∞ − 1/ε₀, as a mean over directions, is 0.251. The longitudinal polar modes that screen most lie between 20 and 89 meV. One mean stands for them only roughly.", "Electrons, at Γ: the conductivity mass is 0.46, and α uses ⟨√m⟩² = 0.46. Summed over the polar modes, α is 3.29, and with a mean phonon of 40 meV the length √(ħ/2mω) is 14.4 Å. The polaron is bound by 138 meV, and its mass is 0.93.", "Holes, at the zone-boundary point k = (0.5, 0.5, 0): the conductivity mass is 4.6, and α uses ⟨√m⟩² = 5.0. Summed over the polar modes, α is 10.82, and with a mean phonon of 40 meV the length √(ħ/2mω) is 4.4 Å. The polaron is bound by 611 meV, and its mass is 1200. With the band's anisotropy, the coupling is taken to add to the polaron's mass as α = 11.90 would in a round band. By direction and band, the masses run from about 2.7 to 9.5 or more, so one mass stands for them only roughly. The polaron's binding and mass are unsure, since so strongly coupled a carrier may well trap itself and hop, which a large polaron's model doesn't describe. None of these numbers for the holes counts as a value, since in r²SCAN another valley at the zone-boundary point k = (0, 0, 0.5), or a flat stretch of the band, lies within 0.05 eV of their edge, and the model leaves that out."]}, "run_times": {"this_property": ["r²SCAN DFPT Γ-point phonons, permittivity and Born charges with their ground state (18 atoms, 32 k-points, further k-points of its own for the field's response): 79 s on 16 vCPUs (Intel Xeon).", "r²SCAN single point with band energies, 2 runs (18 atoms, 32 k-points, bands at 189 k-points): 33 to 36 s each on 16 vCPUs (Intel Xeon).", "r²SCAN single point with band energies, 3 runs (18 atoms, 32 k-points, bands at 7 k-points): 25 to 41 s each on 4 vCPUs (Intel Xeon), summing to 1.7 min.", "Together these used 46 vCPU-minutes."]}}